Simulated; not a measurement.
{"formula": "CuPtAsSe2", "space_group": "Cmc2_1", "property": "relaxed structure and formation energy", "method": {"name": "r²SCAN", "program": "dft", "known_error": "On compounds other than oxides and halides in our tests, it missed measured formation enthalpies by 0.06 eV per atom and volumes by 1.6% on average. Its competing phases and elements may have used any of our builds. Put on one zero, their energies agreed within 0.13 meV per atom in nine of ten, but about one magnetic run in fifty ended in another state."}, "notes": ["A learned potential took the relaxation's first steps, and DFT finished it. No distortion of lower symmetry was looked for, except any that an order of spins or orbitals brings, so the crystal may be unstable against one.", "The values with spin–orbit coupling rest on a further run, with no atom moved. All the others leave it out.", "The hull is built from a list of measured and predicted phases of these elements, in the same method. Most of those were relaxed by a learned potential and then loosely by DFT, which in a few left the potential's cell as it was.", "In our tests the cohesive energies of 22 transition metals missed by 0.4 eV per atom on average, and a compound carries its elements' errors in proportion.", "The states at the Fermi level are averaged over about 0.1 eV.", "A label such as Se1 counts that element's sites, in the structure's order.", "Our list of phases has no other structure of this formula, so none was compared.", "r²SCAN puts Cu's and Ag's filled d levels too high, so such a compound's gap is typically 0.6 to 1.1 eV too narrow, and can close."], "structure": {"cell": {"a": 3.889, "b": 16.488, "c": 6.072}, "sites": [["Cu", "4a", 0, 0.0508, 0], ["Pt", "4a", 0, 0.3192, 0.0122], ["As", "4a", 0, 0.2648, 0.3952], ["Se", "4a", 0, 0.0849, 0.623], ["Se", "4a", 0, 0.3831, 0.6349]], "relaxed_in": "r²SCAN", "before_relaxation": {"source": "a calculated one, made by putting other elements into a structure from the Materials Project or the Crystallography Open Database and relaxing it with the learned potential PET-OMat", "space_group": "Cmc2_1", "cell": {"a": 3.96, "b": 16.47, "c": 6.131}, "sites": [["Cu", "4a", 0, 0.0518, 0], ["Pt", "4a", 0, 0.3195, 0.0163], ["As", "4a", 0, 0.2639, 0.3982], ["Se", "4a", 0, 0.0851, 0.6236], ["Se", "4a", 0, 0.3842, 0.6379]]}}, "values": {"formation_energy_eV_per_atom": -0.412, "energy_above_hull_meV_per_atom": 0, "cohesive_energy_eV_per_atom": 3.91, "band_gap_eV": 0.0, "states_at_fermi_level_per_eV_per_atom": 0.1, "unenhanced_sommerfeld_coefficient_mJ_per_K2_per_mol_of_atoms": 0.23, "density_g_per_cm3": 8.38, "volume_Å3_per_atom": 19.47, "magnetic_order": "none", "formation_energy_with_spin_orbit_eV_per_atom": -0.405, "band_gap_with_spin_orbit_eV": 0.0, "states_at_fermi_level_with_spin_orbit_per_eV_per_atom": 0.09, "dimensions_of_bonding": 3, "is_polar": true, "nearest_neighbours_Å": {"Cu–Se": 2.36, "As–Se": 2.43, "Pt–As": 2.49}, "neighbours": {"Cu": "4 Se (2 at 2.36 and 2 at 2.37 Å) [CuSe₄ tetrahedron, angles 103 to 122°]", "Pt": "3 As at 2.49 Å and 3 Se (1 at 2.52 and 2 at 2.60 Å) [PtAs₃Se₃ octahedron, angles 80 to 103°]", "As": "1 Se at 2.43 Å and 3 Pt at 2.49 Å", "Se1": "2 Cu at 2.36 Å (95° apart) and 2 Pt at 2.60 Å", "Se2": "2 Cu at 2.37 Å, 1 As at 2.43 Å and 1 Pt at 2.52 Å"}, "shortest_distances_of_other_pairs_Å": {"Cu–Cu": 3.47, "Pt–Pt": 3.89}, "lowest_mixture_of_other_formulas": [{"formula": "CuSe", "space_group": "P-3m1", "share_of_atoms": 0.4, "formation_energy_eV_per_atom": -0.203, "structure_is_from": "our own calculations"}, {"formula": "PtAs2", "space_group": "Pa-3", "share_of_atoms": 0.3, "formation_energy_eV_per_atom": -0.592, "structure_is_from": "the Materials Project"}, {"formula": "PtSe2", "space_group": "P-3m1", "share_of_atoms": 0.3, "formation_energy_eV_per_atom": -0.458, "structure_is_from": "the Materials Project"}], "energy_above_that_mixture_meV_per_atom": -15}, "notes_on_the_results": {"notes": ["Through its 4 Se, Cu shares corners with 4 Cu (Cu–Se–Cu 95 to 110°) and 6 Pt. Through its 3 Se, Pt shares corners with 6 Cu and 2 Pt (Pt–Se–Pt 97°). That count leaves out As.", "The formation energy is relative to fcc Cu, fcc Pt, black As (not its usual form) and trigonal Se.", "The relaxed crystal is itself among the listed phases, one built by analogy with a form of CuPtAsS₂.", "No lower state came from starting with parallel spins.", "It has no gap, as the valence and conduction bands overlap, by at least 0.43 eV.", "With spin–orbit coupling it has no gap, as the valence and conduction bands overlap by at least 0.44 eV. Without it there is none, as they overlap by at least 0.43 eV. The two overlaps come from different k-points, so a change in them needn't all be the coupling's."]}, "run_times": {"relaxation_and_ground_state": ["The learned potential PET-MAD, first guess at the structure, which DFT may not use (10 atoms): 15 s on 4 vCPUs (Intel Xeon).", "r²SCAN single point, 5 runs (10 atoms): from 15 s (162 k-points, light settings) to 52 s (162 k-points, spin-polarised, light settings) on 4 vCPUs, summing to 2.9 min.", "r²SCAN relaxation (10 atoms, 200 k-points, 6 steps): 32 s on 4 vCPUs (AMD EPYC 9R45).", "r²SCAN single point with band energies, 2 runs (10 atoms, 240 k-points): 45 s (bands at 14 k-points) and 88 s (bands at 228 k-points) on 4 vCPUs (Intel Xeon).", "r²SCAN single point with band energies (10 atoms, 240 k-points, bands at 664 k-points): 62 s on 16 vCPUs (AMD EPYC).", "r²SCAN single point with density of states (10 atoms, 135 k-points, 1,080-point k-mesh for the density of states): 29 s on 4 vCPUs (AMD EPYC 9R45).", "r²SCAN+SOC single point with density of states (10 atoms, 135 k-points, 1,080-point k-mesh for the density of states): 3.1 min on 4 vCPUs (Intel Xeon Platinum 8488C).", "r²SCAN+SOC single point with band energies (10 atoms, 135 k-points, bands at 13 k-points): 61 s on 4 vCPUs (Intel Xeon 6975P-C).", "Together these used 58 vCPU-minutes."]}}